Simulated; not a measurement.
{"formula": "Na4B2O5", "space_group": "C2/c", "property": "lattice thermal conductivity", "of": {"temperature_K": 300}, "method": {"name": "the phonons' Boltzmann equation with three-phonon, four-phonon and isotope scattering, and wave-like tunnelling between branches, on forces from r²SCAN", "program": "The DFT code, phono3py 4.13 and FourPhonon 1.3, with our own scripts for the force constants", "known_error": "In our test of r²SCAN near 300 K on 7 crystals with such strongly damped phonons, it was typically a factor of 1.4 from the measured value, and mostly too low."}, "notes": ["The conductivity is a mean over directions, for the perfect lattice as it is at 0 K, whether or not that survives to this temperature.", "The force constants were fitted to the forces in 70 randomly displaced supercells, with Born charges found by perturbation theory with r²SCAN.", "The strongest bonds set the cubic forces' share, which says little of a loosely held atom.", "The carriers' medians are weighted by the heat that each mode carries, and that of the free path needn't be the product of the other two. These medians follow whichever modes still carry the heat, so more scattering can raise them.", "Branches are counted from the lowest at each wavevector.", "The phonons' mesh has 350 wavevectors, and a listed mode's share of the heat is that of all its equivalent wavevectors together. The modes nearest Γ also stand for the longer waves that the mesh misses, so their shares, and those of the lowest frequencies, depend on the mesh. The four-phonon rates are sampled at random, so the lifetime and share of a mode that is scattered mostly that way can be far off.", "Tunnelling between branches is in the conductivity, and is left out of the shares of the heat and of the medians.", "An element's sites are numbered in the order in which the structure lists them.", "Wavevectors q are in the reciprocal axes of the conventional cell.", "The remaining notes are on the crystal's structure and ground state.", "The gap in r²SCAN is typically 20 to 30% too narrow, by our tests."], "caution": "Some of these results are doubtful; see the notes after them.", "values": {"conductivity_W_per_m_K": 2.1, "conductivity_by_axis_W_per_m_K": {"a": 2.7, "b": 1.9, "c": 2.1}, "principal_conductivities_W_per_m_K": [1.6, 1.9, 2.8], "isotopically_pure_conductivity_W_per_m_K": 2.1, "conductivity_in_100_nm_grains_W_per_m_K": 1.9, "conductivity_by_axis_within_one_100_nm_grain_W_per_m_K": {"a": 2.4, "b": 1.7, "c": 1.9}, "frequency_below_which_heat_is_carried_in_100_nm_grains_cm-1": {"50%": 69, "90%": 207}, "percent_of_heat_by_the_lowest_three_branches_in_100_nm_grains": 64, "lattice_thermal_diffusivity_mm2_per_s": 0.8, "isochoric_heat_capacity_MJ_per_m3_K": 2.61, "heat_carriers": {"median_free_path_nm": 8.9, "median_speed_km_per_s": 3.0, "median_lifetime_ps": 2.5, "percent_of_heat_capacity_that_carries_half_the_heat": 0.76}, "frequency_below_which_heat_is_carried_cm-1": {"50%": 66, "90%": 196}, "percent_of_heat_by_frequency_cm-1": {"0 to 50": 33, "50 to 75": 27, "75 to 100": 9, "100 to 125": 7, "125 to 150": 5, "150 to 175": 5, "175 to 200": 4, "200 to 225": 3, "225 to 250": 2, "over 250": 4}, "percent_of_heat_by_branch": {"1": 20, "2": 26, "3": 23, "4": 2, "5": 3, "6": 3, "7 to 66": 24}, "modes_that_carry_the_most_heat": [{"branch": 3, "at": "q = (1/5, 0, 0)", "equivalent_wavevectors": 2, "frequency_cm-1": 46, "speed_km_per_s": 6.9, "lifetime_ps": 8.9, "percent_of_heat": 4.2}, {"branch": 3, "at": "q = (1/5, 0, −1/7)", "equivalent_wavevectors": 2, "frequency_cm-1": 63, "speed_km_per_s": 7.3, "lifetime_ps": 5.4, "percent_of_heat": 3.5}, {"branch": 3, "at": "q = (0, 1/5, 0)", "equivalent_wavevectors": 2, "frequency_cm-1": 55, "speed_km_per_s": 6.4, "lifetime_ps": 5.8, "percent_of_heat": 3.3}, {"branch": 2, "at": "q = (0, 0, 1/7)", "equivalent_wavevectors": 2, "frequency_cm-1": 31, "speed_km_per_s": 4.1, "lifetime_ps": 15, "percent_of_heat": 3.1}, {"branch": 2, "at": "q = (1/5, 1/5, 0)", "equivalent_wavevectors": 4, "frequency_cm-1": 40, "speed_km_per_s": 4.0, "lifetime_ps": 7.5, "percent_of_heat": 2.6}, {"branch": 2, "at": "q = (1/5, 1/5, −1/7)", "equivalent_wavevectors": 4, "frequency_cm-1": 49, "speed_km_per_s": 4.0, "lifetime_ps": 6.8, "percent_of_heat": 2.2}, {"branch": 3, "at": "q = (0, 1/5, 1/7)", "equivalent_wavevectors": 4, "frequency_cm-1": 66, "speed_km_per_s": 5.7, "lifetime_ps": 3.1, "percent_of_heat": 2.1}, {"branch": 2, "at": "q = (1/5, 0, 0)", "equivalent_wavevectors": 2, "frequency_cm-1": 26, "speed_km_per_s": 4.0, "lifetime_ps": 12, "percent_of_heat": 1.9}], "heat_capacity_weighted_anharmonic_linewidth_percent_of_frequency": 4.1, "cubic_forces_at_classical_thermal_displacements_percent_of_harmonic": 15, "four_phonon_percent_of_heat_carrying_phonons_scattering": 20, "tunnelling_percent_of_conductivity": 32}, "structure": {"cell": {"a": 10.605, "b": 7.965, "c": 6.213, "beta": 110.46}, "sites": [["Na", "8f", 0.133, 0.0368, 0.4226], ["Na", "8f", 0.1417, 0.3267, 0.7734], ["B", "8f", 0.0914, 0.3377, 0.1669], ["O", "4e", 0, 0.4279, 0.25], ["O", "8f", 0.0452, 0.197, 0.0397], ["O", "8f", 0.2167, 0.4021, 0.2152]], "relaxed_in": "r²SCAN", "starting_structure": "a measured one from the Crystallography Open Database"}, "ground_state": {"method": "r²SCAN", "program": "dft", "energy_above_hull_meV_per_atom": 0, "magnetic_order": "none"}, "notes_on_the_results": {"notes": ["The direction of the lowest principal value lies 18° from the normal to a and b.", "The conductivity would be 20% higher without four-phonon scattering, and unchanged in the relaxation-time approximation.", "Our own correction for the longest sound waves, which phono3py's mesh samples poorly, gives 11% of the conductivity.", "The grains' walls are taken to scatter every phonon. The conductivity in grains includes 0.67 W/(m K) of tunnelling, which was calculated again with the walls' scattering added to the modes' widths. The values by axis within one grain include tunnelling.", "Tunnelling isn't calculated again for the mean values without four-phonon scattering and with one isotope of each element, but is held at 0.67 W/(m K).", "By the fitted force constants, the lowest optical mode at Γ is 85 cm⁻¹, with 49% of its kinetic energy on O (36% on O2 and 13% on O3) and 48% on Na (38% on Na2); and the lowest mode of the waves that double the cell, at q = (1/2, 1/2, 0), is 75 cm⁻¹, with 47% of its kinetic energy on O (21% on O2 and 15% on O3), 42% on Na (34% on Na2) and 12% on B. A mode can be low because its atoms are heavy, so these shares needn't show which atom is held most loosely.", "At 300 K its phonons are strongly damped. Heat then also shifts their frequencies, which is left out, and can change the value by a third or more.", "A separate calculation of its harmonic spectrum, by frozen waves, found no imaginary mode at its own wavevectors."]}, "run_times": {"this_property": ["Drawing of randomly displaced supercells: 2 s on 4 vCPUs (AMD EPYC).", "r²SCAN single point, 60 runs: from 7 s (88 atoms, 4 k-points) to 22 s (110 atoms, 9 k-points) on 16 vCPUs, summing to 10 min.", "r²SCAN single point, 14 runs: from 13 s to 17 s (both of those: 66 atoms, 4 k-points) on 4 vCPUs (AMD EPYC), summing to 3.5 min.", "r²SCAN DFPT permittivity and Born charges with their ground state (22 atoms, 36 k-points, further k-points of its own for the field's response): 15 s on 16 vCPUs (AMD EPYC).", "phono3py and FourPhonon, phonon Boltzmann transport with three-phonon scattering and randomly sampled four-phonon processes, after a fit of force constants to given forces (22 atoms, 350 three-phonon q-points): 13 min on 16 vCPUs (Intel Xeon).", "Together these used 6.4 vCPU-hours."]}}